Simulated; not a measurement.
{"formula": "Fr2TiF6", "space_group": "P-3m1", "property": "electric field gradients and quadrupole couplings", "method": {"name": "r²SCAN+U (U = 1.4 eV on Ti)", "program": "dft", "known_error": "In our tests on 74 crystals, none a known magnet or with a U, 83 quadrupole couplings lay typically 10% from the measured ones, but small ones can be far off, and in four salts with nearly degenerate d orbitals Fe's Mössbauer splittings were mostly 1.6 to 3 times too large."}, "notes": ["The gradients are for atoms at rest. Vzz is the tensor's principal value of largest size. A coupling is the size of eQVzz/h, for the isotope's tabulated quadrupole moment Q (Stone, IAEA, INDC(NDS)-0833, 2021).", "We haven't compared a gradient at Fr with measurement, so the known error doesn't cover it.", "The values leave out spin–orbit coupling.", "The remaining notes are on the crystal's structure and ground state.", "Nearly all the compounds of Fr from which the hull is built are copies of like elements' compounds, so a missing competing phase is likelier than usual.", "In our tests on five chlorides and bromides, the gap in r²SCAN with a U was up to 1.5 eV too narrow. We have tested no fluoride, whose gap may be several eV too narrow.", "With spin–orbit coupling a gap in r²SCAN+U is usually too narrow, so it needn't be nearer the real one than the gap without."], "structure": {"cell": {"a": 6.347, "c": 5.064}, "sites": [["Fr", "2d", "1/3", "2/3", 0.2999], ["Ti", "1a", 0, 0, 0], ["F", "6i", 0.1417, 0.8583, 0.7917]], "relaxed_in": "r²SCAN+U (U = 1.4 eV on Ti)", "starting_structure": "a guess, made by putting other elements into another crystal's structure, with its cell estimated from like compounds, by learned potentials and a fit to DFT's volumes"}, "values": {"sites": {"Fr": {"Vzz_1e21_V_per_m2": 5.4, "asymmetry": 0.0}, "Ti": {"Vzz_1e21_V_per_m2": 1.17, "asymmetry": 0.0, "Vzz_axis": "along c", "isotope": "49Ti", "quadrupole_coupling_size_MHz": 6.98, "highest_NQR_line_MHz": 1.5}, "F": {"Vzz_1e21_V_per_m2": 4.92, "asymmetry": 0.13}}}, "ground_state": {"method": "r²SCAN+U", "program": "dft", "energy_above_hull_meV_per_atom": 0, "magnetic_order": "none"}, "run_times": {"this_property": ["r²SCAN+U single point with electric field gradients (9 atoms, 243 k-points): 26 s on 4 vCPUs (Intel Xeon)."]}}